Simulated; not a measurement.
{"formula": "Y3MgAu3In2", "space_group": "Amm2", "property": "orbital make-up of the electronic states", "method": {"name": "r²SCAN, with Löwdin's projections of the states", "program": "our DFT code", "known_error": "In our tests on 61 crystals, our DFT code and VASP agreed within 0.05 eV on a centre and 1 point on a share nine times in ten, but another choice of orbitals often changes a share by 10 to 60% of itself, and typically moves a centre by 0.1 eV, or by 0.3 for an early metal's d and 0.7 for a metal's p."}, "notes": ["Our DFT code projects the states on free atoms' orbitals, made orthogonal by Löwdin's method, and our own script averages over energy, so counts and shares are approximate.", "A shell's centre is the mean energy of the middle 80% of its filled states, over all its element's atoms, and its marks are the means around their 10% and 90% points. Its count includes its share of the bonds, so a formally empty shell has one too.", "Energies are from the Fermi level, and states are counted down to −12 eV, or −17 for Y 4d, In 5s and In 5p. A shell may have gaps between its marks, so its centre is a mean and needn't be a level. Weight in a distant band can pull a mark far out, and the centre too.", "Densities of states are of both spins, and are converged to about 5%, except beside narrow peaks and in dips. Those at the Fermi level are averaged over about 0.1 eV, so beside a steep edge they take in its tail.", "The rest of the states lies in shells that aren't named, such as most elements' outer s, or in no orbital, as between the atoms. Most metals' empty p shells aren't projected on, so their neighbours' counts and shares take in part of that weight.", "The d shell of Y is wide enough to take in part of the neighbours' states, so its weight in the filled states and at the Fermi level can be too high.", "These states are calculated without spin–orbit coupling, which would split Au 5d and In 5p."], "structure": {"cell": {"a": 3.95, "b": 13.444, "c": 7.696}, "sites": [["Y", "2a", 0, 0, 0], ["Y", "4d", 0, 0.2042, 0.3904], ["Mg", "2b", 0.5, 0, 0.3408], ["Au", "2a", 0, 0, 0.5819], ["Au", "4e", 0.5, 0.1625, 0.0995], ["In", "4e", 0.5, 0.1297, 0.7209]], "relaxed_in": "r²SCAN", "starting_structure": "a calculated one from the Open Quantum Materials Database"}, "values": {"filled_shells": {"Y 4d": {"electrons_per_atom": 2.1, "centre_eV": -2.28, "lower_mark_eV": -5.7, "upper_mark_eV": -0.2}, "Au 5d": {"electrons_per_atom": 9.6, "centre_eV": -5.13, "lower_mark_eV": -5.6, "upper_mark_eV": -4.5}, "In 5s": {"electrons_per_atom": 1.2, "centre_eV": -5.87, "lower_mark_eV": -8.2, "upper_mark_eV": -2.2}, "In 5p": {"electrons_per_atom": 2.6, "centre_eV": -2.59, "lower_mark_eV": -6.1, "upper_mark_eV": -0.4}}, "states_at_the_fermi_level_per_eV_per_atom": 0.5, "mean_states_per_eV_per_atom_in_ranges_from_the_fermi_level": {"−1.5 to 0 eV": 0.54, "−0.3 to 0 eV": 0.6, "0 to 0.3 eV": 0.43, "0 to 1.5 eV": 0.49}, "shares_at_the_fermi_level_percent": {"Y 4d": 52, "In 5p": 20, "Au 5d": 4, "In 5s": 1, "the rest": 23}, "states_at_the_fermi_level_per_eV_per_atom_of_its_element": {"Y 4d": 0.78, "Au 5d": 0.06, "In 5s": 0.028, "In 5p": 0.46}}, "ground_state": {"method": "r²SCAN", "program": "our DFT code", "energy_above_hull_meV_per_atom": 0, "magnetic_order": "none"}, "notes_on_the_results": {"notes": ["Within 1.5 eV of the Fermi level the density of states, per eV and atom and averaged over about 0.1 eV, is highest (0.81) at the upper end of that range. Within 1.5 eV of the Fermi level it is lowest (0.27) at +0.55 eV."]}, "run_times": {"this_property": ["Our DFT code, r²SCAN single point with density of states (9 atoms, 324 k-points, 1,700-point k-mesh for the density of states): 44 s on 16 vCPUs (AMD EPYC)."]}}